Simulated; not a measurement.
{"formula": "HfZrCTe", "space_group": "P-3m1", "property": "Bader charges", "method": {"name": "r²SCAN, with Bader's analysis of the density", "program": "our DFT code", "known_error": "In our tests on over 100 crystals, our DFT code's and VASP's mean charges of an element differed by 0.01 e in the median, and by about 0.3 e at most, in perchlorates, where our DFT code's match a calculation with all the electrons."}, "notes": ["Sites are numbered by element in the order of the structure's list, and are given only where an element's atoms differ by 0.05 e or more.", "A Bader charge is not an oxidation state: in a salt it's usually smaller, and in an alloy it also counts how the atoms share the space.", "Our own script averages the atoms' charges, and gives any maximum of the density on a bond between two like atoms of a non-metal or metalloid to those atoms.", "Electrons between the atoms, as in an electride, count as an atom's unless the density has a maximum there.", "The values leave out spin–orbit coupling."], "structure": {"cell": {"a": 3.54, "c": 13.191}, "sites": [["Hf", "2d", "1/3", "2/3", 0.0869], ["Zr", "2d", "1/3", "2/3", 0.4109], ["C", "1a", 0, 0, 0], ["C", "1b", 0, 0, 0.5], ["Te", "2d", "1/3", "2/3", 0.7532]], "relaxed_in": "r²SCAN", "starting_structure": "a calculated one from the Open Quantum Materials Database"}, "values": {"mean_charges_e": {"Hf": 1.73, "Zr": 1.67, "C": -2.25, "Te": -1.16}, "charges_of_unlike_sites_e": {"C1": -2.27, "C2": -2.22}, "mean_basin_volumes_Å3": {"Hf": 13.4, "Zr": 13.7, "C": 15.7, "Te": 28.7}}, "ground_state": {"method": "r²SCAN", "program": "our DFT code", "energy_above_hull_meV_per_atom": 67, "magnetic_order": "none"}, "run_times": {"this_property": ["Our DFT code, r²SCAN single point with Bader charges (8 atoms, 784 k-points): 38 s on 4 vCPUs (Intel Xeon)."]}}